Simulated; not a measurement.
{"formula": "Ba7PdAu4", "space_group": "Cm", "property": "Bader charges", "method": {"name": "r²SCAN, with Bader's analysis of the density", "program": "our DFT code", "known_error": "In our tests on over 100 crystals, our DFT code's and VASP's mean charges of an element differed by 0.01 e in the median, and by about 0.3 e at most, in perchlorates, where our DFT code's match a calculation with all the electrons."}, "notes": ["Sites are numbered by element in the order of the structure's list, and are given only where an element's atoms differ by 0.05 e or more.", "A Bader charge is not an oxidation state: in a salt it's usually smaller, and in an alloy it also counts how the atoms share the space.", "Our own script averages the atoms' charges, and gives any maximum of the density on a bond between two like atoms of a non-metal or metalloid to those atoms.", "Electrons between the atoms, as in an electride, count as an atom's unless the density has a maximum there.", "The values leave out spin–orbit coupling."], "structure": {"cell": {"a": 15.409, "b": 4.59, "c": 13.966, "beta": 104.7}, "sites": [["Ba", "2a", 0, 0, 0], ["Ba", "2a", 0.0753, 0, 0.5601], ["Ba", "2a", 0.2932, 0, 0.4166], ["Ba", "2a", 0.3832, 0, 0.7293], ["Ba", "2a", 0.5404, 0, 0.2754], ["Ba", "2a", 0.6918, 0, 0.8269], ["Ba", "2a", 0.7691, 0, 0.1355], ["Pd", "2a", 0.1518, 0, 0.2046], ["Au", "2a", 0.0377, 0, 0.7796], ["Au", "2a", 0.3369, 0, 0.9653], ["Au", "2a", 0.7367, 0, 0.5892], ["Au", "2a", 0.9183, 0, 0.3505]], "relaxed_in": "r²SCAN", "starting_structure": "a calculated one from the Alexandria database"}, "values": {"mean_charges_e": {"Ba": 1.11, "Pd": -1.59, "Au": -1.54}, "charges_of_unlike_sites_e": {"Ba1": 1.08, "Ba2": 1.08, "Ba3": 1.13, "Ba4": 1.12, "Ba5": 1.11, "Ba6": 1.11, "Ba7": 1.13, "Au1": -1.55, "Au2": -1.57, "Au3": -1.61, "Au4": -1.44}, "mean_basin_volumes_Å3": {"Ba": 34.7, "Pd": 43.0, "Au": 48.0}}, "ground_state": {"method": "r²SCAN", "program": "our DFT code", "energy_above_hull_meV_per_atom": 19, "magnetic_order": "none"}, "run_times": {"this_property": ["Our DFT code, r²SCAN single point with Bader charges (12 atoms, 225 k-points): 39 s on 16 vCPUs (AMD EPYC)."]}}